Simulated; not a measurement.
{"formula": "Cs(H3PO4)(H2PO4)", "space_group": "P2_1/c", "property": "band gap under pressure", "method": {"name": "r²SCAN, from cells of slightly less and more volume with the shape and atoms relaxed, at 0 K", "program": "dft", "known_error": "In our tests of r²SCAN on nine mostly stiff crystals without moments, the gap's dE/d ln V was on average 1.0 eV from the measured one and its dE/dP 7 meV per GPa, though a soft crystal's error per GPa can be many times that."}, "notes": ["The remaining notes are on the crystal's structure and ground state.", "The gap in r²SCAN is typically 20 to 30% too narrow, by our tests."], "caution": "The crystal's structure or ground state is in some doubt; see the notes after the results.", "structure": {"cell": {"a": 10.891, "b": 7.775, "c": 9.516, "beta": 96.22}, "sites": [["Cs", "4e", 0.2332, 0.1794, 0.0516], ["H", "4e", 0.0593, 0.5109, 0.84], ["H", "4e", 0.0968, 0.7335, 0.5241], ["H", "4e", 0.2637, 0.5511, 0.2044], ["H", "4e", 0.4244, 0.703, 0.464], ["H", "4e", 0.4299, 0.5134, 0.8288], ["P", "4e", 0.0722, 0.6875, 0.2409], ["P", "4e", 0.4396, 0.6975, 0.1791], ["O", "4e", 0.0592, 0.1172, 0.3172], ["O", "4e", 0.0609, 0.7026, 0.8702], ["O", "4e", 0.1127, 0.6877, 0.6239], ["O", "4e", 0.1611, 0.5376, 0.2664], ["O", "4e", 0.3472, 0.5489, 0.1501], ["O", "4e", 0.4214, 0.6592, 0.5639], ["O", "4e", 0.4322, 0.7143, 0.8188], ["O", "4e", 0.4301, 0.1167, 0.3344]], "relaxed_in": "r²SCAN", "starting_structure": "a calculated one from the Materials Cloud three-dimensional crystals database, as copied in the data set Massive Atomic Diversity"}, "values": {"gap_slope_with_pressure_meV_per_GPa": 230, "gap_slope_with_log_volume_eV": -3.71, "least_direct_gap_slope_with_log_volume_eV": -3.99, "hydrostatic_bulk_modulus_GPa": 16.1}, "ground_state": {"method": "r²SCAN", "program": "dft", "energy_above_hull_meV_per_atom": 0, "band_gap_eV": 6.32, "magnetic_order": "none"}, "notes_on_the_results": {"notes": ["With 2% less and more volume (steps of 0.02 in ln V), and the shape and atoms relaxed, the pressure changes by +0.35 and −0.30 GPa, which is a bulk modulus of 16.1 GPa. Each 1% of volume changes a by 0.66%, b by 0.23% and c by 0.13%, and the angles too.", "The r²SCAN gap changes by +75 meV when squeezed and by −74 meV when stretched, so dE/d ln V is −3.71 eV and dE/dP is 229.8 meV per GPa.", "The least direct gap changes by +81 meV when squeezed and by −79 meV when stretched, so its dE/d ln V is −3.99 eV and its dE/dP is 247.2 meV per GPa.", "The remaining notes are on the crystal's structure and ground state.", "Learned potentials relaxed some other structures of this formula and put them higher, and DFT didn't calculate them, so one may still be lower."]}, "run_times": {"this_property": ["r²SCAN relaxation in a fixed cell, 9 runs (64 atoms, 54 k-points): from 43 s (2 steps) to 2.1 min (10 steps) on 16 vCPUs, summing to 13 min.", "r²SCAN single point with band energies, 3 runs (64 atoms, 18 k-points): from 20 s (bands at 22 k-points) to 27 s (bands at 34 k-points) on 16 vCPUs, summing to 68 s.", "Together these used 3.7 vCPU-hours."]}}